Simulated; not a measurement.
{"formula": "HgIn2Te4", "space_group": "I-42m", "property": "the electronic permittivity and Born charges in a chosen functional, on the same structure", "method": {"name": "the electrons' response, starting from the crystal as relaxed in r²SCAN+rVV10", "program": "our DFT code", "settings": {"functional": "pbesol"}, "run_in": "PBEsol", "as_run": ["Our DFT code calculated the response to a field by perturbation theory in PBEsol, on the structure from r²SCAN+rVV10."], "by_quantity": ["birefringence: PBEsol, on the structure from r²SCAN+rVV10, of the electrons alone, at long wavelengths; in size", "electronic permittivity: PBEsol, on the structure from r²SCAN+rVV10", "refractive index: PBEsol, on the structure from r²SCAN+rVV10, of the electrons alone, at long wavelengths"], "in_general": "Perturbation theory in the chosen functional, with no U, gives the electrons' response to a uniform field, with local fields and exchange and correlation. The structure and magnetic order stay the ground state's, so a difference between functionals is the electrons' alone. Against about 20 crystals' measurements, the mean permittivity in PBEsol was typically 10% high, in r²SCAN 4% high and in HSE06 2% off, more at narrow gaps. Our DFT code, or in a repeat VASP, gives the permittivity and the Born charges, and our own scripts impose the crystal's symmetry and the charges' sum rule, and take square roots for the indices.", "caveats": ["Two orderings of Hg and In have been reported. This is the one in I-42m, and the one in I-4 is calculated apart."]}, "notes": ["Our DFT code calculated the response to a field by perturbation theory in PBEsol, on the structure from r²SCAN+rVV10."], "structure": {"cell": {"a": 6.217, "c": 12.663}, "sites": [["Hg", "2a", 0, 0, 0], ["In", "4d", 0, 0.5, 0.25], ["Te", "8i", 0.2794, 0.2794, 0.1131]], "relaxed_in": "r²SCAN+rVV10", "starting_structure": "a guess, made by ordering Hg and In as in a defect stannite, in the cell of an entry of the Crystallography Open Database"}, "values": {"electronic_permittivity_in_PBEsol": 11.97, "refractive_index_in_PBEsol": 3.46, "birefringence_in_PBEsol": 0.069}, "notes_on_the_results": {"notes": ["Electronic permittivity ε∞, with the ions held: 12.13 in the plane of a and b and 11.65 along c, with a mean of 11.97. Well below the gap and above the vibrations, the mean gives a refractive index of 3.460, and the birefringence is 0.069, with the lower index for a field along c.", "Born charges in e, as means over directions: Hg +2.63, In +2.82, Te −2.07 (principal values −2.74, −2.34 and −1.12)."]}, "run_times": {"this_calculation": ["Our DFT code, PBEsol single point (7 atoms, 5×5×5 k-mesh): 13 s on 4 vCPUs (AMD EPYC).", "Our DFT code, PBEsol DFPT permittivity and Born charges with their ground state (7 atoms, 5×5×5 k-mesh, 10×10×10 k-mesh for the field's response in a reduced basis): 1.7 min on 16 vCPUs (AMD EPYC).", "Together these used 28 vCPU-minutes."]}}